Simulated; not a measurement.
{"formula": "Li4I3Br", "space_group": "Pmn2_1", "property": "refractive index and optical absorption", "method": {"name": "r²SCAN+rVV10 by independent particles, moved to HSE06's gap, without excitons, local fields, phonons or spin–orbit coupling", "program": "dft", "known_error": "In our tests on 54 crystals with direct gaps over 1.2 eV, it missed the refractive index measured below the gap by 3% on average, while Abbe numbers were about a quarter too high, and absorption near the edge was often only half the measured."}, "notes": ["The onsets rest on HSE06's gap, which is too narrow in such halides, and leave out excitons, which lower a real edge and so take back part of that error. In our tests on five, that gap lay from 1.5 eV under the measured edge of absorption to 0.3 above it.", "The remaining notes are on the crystal's structure and ground state.", "The gap of a halide in r²SCAN+rVV10 is typically 25 to 35% too narrow, by our tests.", "With spin–orbit coupling a gap in r²SCAN+rVV10 is usually too narrow, so it needn't be nearer the real one than the gap without."], "caution": "Some of these results are doubtful; see the notes after them.", "values": {"refractive_index_at_long_wavelengths": 1.78, "electronic_permittivity": 3.18, "refractive_index_at_589_nm": 1.82, "refractive_index_at_589_nm_by_polarisation": {"along a": 1.82, "along b": 1.82, "along c": 1.83}, "birefringence_at_long_wavelengths": 0.007, "birefringence_at_589_nm": 0.009, "abbe_number": 30, "onset_of_direct_absorption_at_1_per_μm_eV": 5.55, "onset_above_band_gap_eV": 0.02, "onset_of_direct_absorption_at_10_per_μm_eV": 6.27, "direct_absorption_at_589_nm_per_μm": 0, "efficiency_of_an_ideal_solar_cell_0.5_μm_thick_by_direct_absorption_percent": 0.0}, "structure": {"cell": {"a": 8.819, "b": 7.637, "c": 7.138}, "sites": [["Li", "2a", 0, 0.1438, 0], ["Li", "2a", 0, 0.8281, 0.4668], ["Li", "4b", 0.2365, 0.6753, 0.0006], ["I", "2a", 0, 0.1602, 0.6139], ["I", "4b", 0.2491, 0.3315, 0.1146], ["Br", "2a", 0, 0.8305, 0.1135]], "relaxed_in": "r²SCAN+rVV10", "starting_structure": "a calculated one from the Alexandria database"}, "ground_state": {"method": "r²SCAN+rVV10", "program": "dft", "energy_above_hull_meV_per_atom": 7, "magnetic_order": "none"}, "notes_on_the_results": {"notes": ["Every transition is moved up by 0.47 eV, which makes the least direct gap 5.53 eV, as in HSE06. That is also its band gap.", "The transition across r²SCAN+rVV10's least direct gap, at Γ, is allowed: its Kane energy 2|p|²/m is 9.64 eV, as a mean over polarisations (8.7 along a, 9.7 along b and 10 along c). That is summed over the 3 transitions within about 0.03 eV of the lowest.", "The polarisations' onsets lie close together: their spread, from where one reaches 1 per μm to where all do, is 0.01 eV.", "Up to 13 eV, the mean ε₂, smoothed by 0.1 eV, has peaks of 6.9 at 7.4 eV and 7.3 at 8.8 eV.", "Spin–orbit coupling, which is left out, narrows the least direct gap by 0.34 eV, and may move the onsets by as much."]}, "run_times": {"this_property": ["HSE06 single point with band energies (16 atoms, 3×3×3 k-mesh, bands at 8 k-points): 38 s on 16 vCPUs (Intel Xeon).", "r²SCAN+rVV10 single point with independent-particle optics (16 atoms, 36 k-points, 18-point k-mesh for the optics, 155 bands, k·p interpolation between the k-points): 3.2 min on 4 vCPUs (Intel Xeon).", "r²SCAN+rVV10 single point with independent-particle optics (16 atoms, 36 k-points, 1 k-point for the optics, 47 empty bands): 1.8 min on 4 vCPUs (Intel Xeon).", "Together these used 30 vCPU-minutes."]}}